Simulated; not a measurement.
{"formula": "La2MnIr3Si4", "space_group": "P-4m2", "property": "Mössbauer parameters", "of": {"nucleus": "193Ir"}, "method": {"name": "r²SCAN", "program": "dft", "known_error": "These runs use the DFT code's usual PAW data, as the ground state did."}, "notes": ["The hyperfine field rests on the calculated magnetic order, leaves out its orbital and dipolar parts, which can be as large, and isn't given as a value. It has hardly been tested at this nucleus, and may be several times off.", "Spin–orbit coupling is left out, which can move the gradients at and beside Ir. In our tests it moved some heavy elements' by next to nothing, and Bi's in Bi₂Se₃ by over half.", "The gradients are those of the magnetic state, whose order, uneven filling of the orbitals or slight distortion can give a site a gradient or an asymmetry that the structure's symmetry forbids.", "A range runs over a site's atoms, which the magnetic state makes differ.", "The remaining notes are on the crystal's structure and ground state.", "r²SCAN can give a metal moments that are too large, or that the real one lacks, and can choose the wrong order."], "caution": "Some of these results are doubtful; see the notes after them.", "values": {"sites": {"Ir1": {"isomer_shift_mm_per_s": 0.18, "quadrupole_splitting_mm_per_s": 0.42, "Vzz_1e21_V_per_m2": 2.64, "asymmetry": 0.45, "Vzz_axis": "along c", "contact_hyperfine_field_T": null}, "Ir2": {"isomer_shift_mm_per_s": {"from": 1.24, "to": 1.26}, "quadrupole_splitting_mm_per_s": {"from": -0.14, "to": 0.35}, "Vzz_1e21_V_per_m2": {"from": -0.89, "to": 2.12}, "asymmetry": {"from": 0.55, "to": 0.66}, "contact_hyperfine_field_T": null}}, "mean_isomer_shift_mm_per_s": 0.89}, "structure": {"cell": {"a": 4.193, "c": 10.144}, "sites": [["La", "2g", 0, 0.5, 0.256], ["Mn", "1a", 0, 0, 0], ["Ir", "1b", 0.5, 0.5, 0], ["Ir", "2g", 0, 0.5, 0.622], ["Si", "1c", 0.5, 0.5, 0.5], ["Si", "1d", 0, 0, 0.5], ["Si", "2g", 0, 0.5, 0.8657]], "relaxed_in": "r²SCAN", "starting_structure": "a calculated one from the Alexandria database"}, "ground_state": {"method": "r²SCAN", "program": "dft", "energy_above_hull_meV_per_atom": 50, "magnetic_order": "antiferromagnetic"}, "notes_on_the_results": {"notes": ["The parameters are for atoms at rest. Velocities are for the γ ray of 73 keV. The splitting has the sign of eQVzz, for the ground level's tabulated quadrupole moment Q of +751 mb (Stone, IAEA, INDC(NDS)-0833, 2021). A site's number counts its element's sites in the structure's order.", "At Ir1 the calculation gives a contact hyperfine field of zero.", "At Ir2, a coarser mesh of k-points changes the quadrupole splitting by 0.03 mm/s.", "At Ir2 the calculation gives a contact hyperfine field of size 0.0 to 2.6 T.", "By Löwdin's projections in the DFT code, Ir1's d orbitals hold 8.09 electrons, and dxy + dx²−y² − (dxz + dyz)/2 − dz² is −0.05, with z along the axis of Vzz; Ir2's d orbitals hold 8.11 electrons, and dxy + dx²−y² − (dxz + dyz)/2 − dz² is +0.01, with z along the axis of Vzz. These counts move charge from anions to cations, so they compare only between sites with like neighbours, and to about 0.03 electron. A positive imbalance makes Vzz more positive, but uneven p orbitals, which aren't counted, often outweigh it.", "The isomer shift is against Ir metal, from the density at the nucleus by a straight line that is fitted to the measured shifts of 7 sites. So few sites make the known error itself unsure, and five of them are complex ions, which we calculated in salts of our own choice."]}, "run_times": {"this_property": ["r²SCAN single point with electric field gradients (20 atoms, 512 k-points, spin-polarised): 5.5 min on 16 vCPUs (Intel Xeon).", "r²SCAN single point with electric field gradients on a coarser k-mesh as a check (20 atoms, 280 k-points, spin-polarised): 3.3 min on 16 vCPUs (Intel Xeon).", "r²SCAN single point (20 atoms, 280 k-points, spin-polarised): 63 s on 16 vCPUs (AMD EPYC).", "Together these used 2.6 vCPU-hours."]}}